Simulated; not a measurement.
{"formula": "Ba4GeSiS8", "space_group": "Pmc2_1", "property": "orbital make-up of the electronic states", "method": {"name": "r²SCAN+rVV10, with Löwdin's projections of the states", "program": "our DFT code", "known_error": "In our tests on 61 crystals, our DFT code and VASP agreed within 0.05 eV on a centre and 1 point on a share nine times in ten, but another choice of orbitals often changes a share by 10 to 60% of itself, and typically moves a centre by 0.1 eV, or by 0.3 for an early metal's d and 0.7 for a metal's p."}, "notes": ["Our DFT code projects the states on free atoms' orbitals, made orthogonal by Löwdin's method, and our own script averages over energy, so counts and shares are approximate.", "A shell's centre is the mean energy of the middle 80% of its filled states, over all its element's atoms, and its marks are the means around their 10% and 90% points. Its count includes its share of the bonds, so a formally empty shell has one too.", "Energies are from the valence-band top, and states are counted down to −17 eV. A shell may have gaps between its marks, so its centre is a mean and needn't be a level. Weight in a distant band can pull a mark far out, and the centre too.", "The shares of the highest filled and the lowest empty state are means over any states that are degenerate with them. Those within 0.3 eV can differ, since a flatter band nearby can outweigh that state.", "The rest of the states lies in shells that aren't named, such as most elements' outer s, or in no orbital, as between the atoms. Most metals' empty p shells aren't projected on, so their neighbours' counts and shares take in part of that weight.", "The empty d shell of Ba is projected on for the shares, and not for the counts.", "The d shell of Ba is wide enough to take in part of the neighbours' states, so its weight in the filled states can be too high.", "These states are calculated without spin–orbit coupling, which would split Ba 5p.", "The remaining notes are on the crystal's structure and ground state.", "The gap in r²SCAN+rVV10 is typically 20 to 30% too narrow, by our tests."], "values": {"filled_shells": {"Ba 5p": {"electrons_per_atom": 6.0, "centre_eV": -12.05, "lower_mark_eV": -12.8, "upper_mark_eV": -11.2}, "Ge 4s": {"electrons_per_atom": 1.1, "centre_eV": -10.09, "lower_mark_eV": -13.9, "upper_mark_eV": -6.5}, "Ge 4p": {"electrons_per_atom": 2.3, "centre_eV": null, "lower_mark_eV": null, "upper_mark_eV": -2.9}, "Si 3p": {"electrons_per_atom": 2.3, "centre_eV": null, "lower_mark_eV": null, "upper_mark_eV": -3.1}, "S 3p": {"electrons_per_atom": 5.0, "centre_eV": -1.73, "lower_mark_eV": -4.4, "upper_mark_eV": -0.4}}, "shares_within_0.3_eV_of_the_valence_band_top_percent": {"S 3p": 92, "Ba 5d": 5, "the rest": 2}, "shares_within_0.3_eV_of_the_conduction_band_bottom_percent": {"S 3p": 30, "Ge 4s": 30, "Ba 5d": 23, "Ge 4p": 1, "the rest": 16}, "shares_of_the_highest_filled_state_percent": {"S 3p": 93, "Ba 5d": 4, "the rest": 3}, "shares_of_the_lowest_empty_state_percent": {"S 3p": 28, "Ba 5d": 27, "Ge 4s": 27, "the rest": 17}}, "structure": {"cell": {"a": 6.797, "b": 12.151, "c": 8.944}, "sites": [["Ba", "2a", 0, 0.0796, 0], ["Ba", "2a", 0, 0.3285, 0.3545], ["Ba", "2b", 0.5, 0.1569, 0.6138], ["Ba", "2b", 0.5, 0.4207, 0.9607], ["Ge", "2a", 0, 0.3256, 0.7518], ["Si", "2b", 0.5, 0.1742, 0.2118], ["S", "2a", 0, 0.1539, 0.6685], ["S", "2a", 0, 0.3478, 0.9954], ["S", "2b", 0.5, 0.1542, 0.9765], ["S", "2b", 0.5, 0.3389, 0.2894], ["S", "4c", 0.2469, 0.1003, 0.3036], ["S", "4c", 0.2659, 0.3944, 0.6524]], "relaxed_in": "r²SCAN+rVV10", "starting_structure": "a calculated one from the Materials Project"}, "ground_state": {"method": "r²SCAN+rVV10", "program": "our DFT code", "energy_above_hull_meV_per_atom": 10, "magnetic_order": "none"}, "notes_on_the_results": {"notes": ["Part of Ge 4p lies far down, among the s bands, which pull its lower mark down to −12.5 eV, and can pull its centre too, which comes out at −6.29 eV, so neither is given as a value.", "Part of Si 3p lies far down, among the s bands, which pull its lower mark down to −12.5 eV, and can pull its centre too, which comes out at −6.66 eV, so neither is given as a value.", "The highest energy at which Ba 5p holds most of the states is −11.66 eV, with no empty range between that and the next filled states."]}, "run_times": {"this_property": ["Our DFT code, r²SCAN+rVV10 single point with density of states, 2 runs (28 atoms, 36 k-points, 280-point k-mesh for the density of states): 2.2 to 2.6 min each on 16 vCPUs (AMD EPYC).", "Of these, the runs added for the analysis of the shells (methods run: r²SCAN+rVV10) used 42 vCPU-minutes.", "Of these, the runs added for the analysis of the band edges (methods run: r²SCAN+rVV10) used 36 vCPU-minutes.", "A calculation may also rest on runs that weren't added for it."]}}